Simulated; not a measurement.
{"formula": "Sr2CaPd3Bi4", "space_group": "P-4m2", "property": "optical response and colour of a metal", "method": {"name": "r²SCAN+rVV10", "program": "dft", "known_error": "In our tests on 21 metals, its reflectance near 633 nm missed the measured one by 4 percentage points in the median, but by 19 to 28 in copper, TiN and AuAl₂, and in an earlier test by 38 in VN."}, "notes": ["The spectrum is that of independent particles, without local fields or spin–orbit coupling. The free electrons' damping isn't calculated, but taken as 0.1 eV. The transitions between bands are smeared by 0.1 eV, and their lifetimes, which would smooth peaks and dips, are left out.", "A reflectance is a flat surface's at normal incidence, and the colour is that of its mirror reflection in daylight. They and ε are means over polarisations. The film is free-standing and has that mean ε, and the sunlight is AM1.5G. The sphere is far smaller than the wavelength, and a value for a range is a mean over photon energy. The dip is the lowest clear local minimum from 390 to 750 nm, and its place is only rough.", "The lowest plasmon is taken as the first energy at which ε₁ rises through zero with an ε₂ under 2, or under 5 if that zero is sharp. The strongest peak of energy loss can lie far higher. Over 8 eV ε₁ often grazes zero, so the plasmon can be many eV wide, and another zero could have counted. Its energy hasn't been tested against measurement."], "values": {"unscreened_plasma_energy_of_free_electrons_eV": 2.78, "least_unscreened_plasma_energy_over_polarisations_eV": 1.66, "polarisation_of_plasmon_and_onset": "across c", "lowest_plasmon_eV": 11.84, "interband_onset_eV": null, "reflectance_percent": {"450 nm": 38, "550 nm": 35, "633 nm": 36, "650 nm": 38}, "permittivity_at_633_nm": {"ε1": 2.9, "ε2": 9.2}, "dip_in_reflectance": {"wavelength_nm": 610, "reflectance_percent": 35}, "interband_ε2": {"0.5 eV": 63, "0.75 eV": 37, "1 eV": 19, "1.25 eV": 13, "1.5 eV": 8.9, "2 eV": 9.1, "3 eV": 11, "5 eV": 6.2}, "colour_CIELAB": {"L*": 66, "a*": 2, "b*": -3, "C*": 4}, "sunlight_absorbed_by_an_opaque_piece_percent": 51, "daylight_through_a_10_nm_film_percent": 42, "width_of_hyperbolic_range_eV": 0.0, "absorption_of_a_small_sphere_in_water_um2_per_um3": {"400 to 700 nm": 18, "700 to 1350 nm": 11}, "mean_interband_ε2_from_800_to_2500_nm": 25}, "structure": {"cell": {"a": 4.677, "c": 12.395}, "sites": [["Sr", "2g", 0, 0.5, 0.2638], ["Ca", "1a", 0, 0, 0], ["Pd", "1b", 0.5, 0.5, 0], ["Pd", "2g", 0, 0.5, 0.6256], ["Bi", "1c", 0.5, 0.5, 0.5], ["Bi", "1d", 0, 0, 0.5], ["Bi", "2g", 0, 0.5, 0.845]], "relaxed_in": "r²SCAN+rVV10", "starting_structure": "a calculated one from the Alexandria database"}, "ground_state": {"method": "r²SCAN+rVV10", "program": "dft", "energy_above_hull_meV_per_atom": 76, "magnetic_order": "none"}, "notes_on_the_results": {"notes": ["The free electrons' plasma energy is 2.78 eV (3.2 across c and 1.7 along c). The plasmon is given for light polarised across c, where the crystal conducts best. That polarisation's ε₁ first rises through zero at 1.91 eV, but with an ε₂ of 6.4 that is too damped to count as a plasmon. The lowest zero that is sharp, or has little loss, is the plasmon at 11.84 eV.", "Up to 8 eV, the mean ε₂ of the transitions between bands has a local peak of 11 at 2.9 eV. For light polarised across c, the ε₂ of the transitions between bands is already over 1 at 0.3 eV, the lowest energy that is looked at, so no onset is given. A clear window, in which it stays under 1 just above the plasmon, is looked for only where the plasmon lies under 5 eV.", "At 633 nm, by axis, ε is 0.71 + 6.3i across c and 7.3 + 15i along c. Depending on the polarisation, it reflects 32% across c and 44% along c, a contrast of 11 points by the unrounded values.", "Between 0.5 and 5 eV, a small sphere of it in water absorbs with its most prominent peak at 1.81 eV, where its cross-section for each volume is 20 μm² per μm³ and ε is −1.5 + 6.7i for the polarisation that absorbs most. By 5 eV that cross-section has risen further, to 77. The sphere's plasmon needs ε₁ near −3.5 and a small ε₂.", "From 1.35 eV to 1.91 eV, ε₁ is negative for one polarisation and positive for another, and that is the widest of several such stretches. But to count as hyperbolic it has to be larger in size than ε₂ in both, and no such range is 0.05 eV wide. Within that stretch it comes nearest at 1.52 eV, where ε is −7.8 + 10i across c and 5.6 + 5.7i along c."]}, "run_times": {"this_property": ["r²SCAN+rVV10 single point with independent-particle optics (10 atoms, 256 k-points, 128-point k-mesh for the optics, 178 bands, k·p interpolation between the k-points): 2.6 min on 4 vCPUs (AMD EPYC)."]}}